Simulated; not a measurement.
{"material": "amorphous Ga₀.₇Ba₀.₃O₁.₃₅ on Si", "family": "amorphous insulators on silicon, germanium and other cubic channels", "design": {"channel": "Si", "host": "Ga", "guest": "Ba", "share": 0.3, "nitrogen": 0}, "what": "one cell of amorphous Ga₀.₇Ba₀.₃O₁.₃₅", "formula": "Ba14Ga34O65", "method": "Quenched from the melt with the learned potential PET-MAD, which also gave the vibrations, and relaxed with its cell in r²SCAN (our DFT code). The gap with vibrations is from one snapshot, so its difference from the gap at rest is noisy. A gap is at Γ. It passes over one filled level for every 20 anions, and up to as many empty ones that are spread over fewer than ten atoms. The optical permittivity is from r²SCAN in VASP.", "check_against_measurements": {"summary": "This method failed its check, against internal photoemission from one group on 12 channels and photoemission from seven groups on silicon. Between channels, a change in the insulator's conduction edge over the channel's valence edge was 0.68 eV off (root mean square), where 0.5 was allowed and predicting no change gives 0.70. A change of insulator was 0.69 eV off for electrons, against 0.64, and 0.87 for holes, against 0.92. Without silica, both were about twice as far off as predicting no change. Against internal photoemission, the conduction edges of insulators other than silica lay 0.5 eV too low on silicon, on average, and 0.5 eV too high on germanium. Barriers for holes were 0.7 eV too high on average, and Al₂O₃'s and HfO₂'s on silicon 0.9 to 2.3 eV too high. Nine of the alloy channels weren't compared, SiGe among them. The channel's gap, which the barrier for electrons subtracts, is unchecked, as are the density, the permittivity and the bonds.", "properties": {}}, "caveats": ["By our own rule, a cell is partly crystallised if its cations' strongest Bragg peak is over half a perfect crystal's. Glassy ones have 0.15 to 0.4 of it, and some lie between.", "The hybrid's gaps of these glasses can miss those of real films by about 2 eV either way. Silica's is 9.9 eV against a measured 8.9 (Afanas'ev and Stesmans, 2000)."], "quench_ps": 13.8, "partly_crystallised": false, "density_g_cm3": 4.827, "optical_permittivity_zz": 3.107, "gap_ev": {"r2scan": 2.826, "hse06": 3.877, "dielectric_dependent_pbe0": 5.292, "dielectric_dependent_pbe0_with_vibrations": 4.992}, "cations": {"Ba": {"anions_around": 6.0, "median_bond_angstrom": 2.715}, "Ga": {"anions_around": 4.059, "median_bond_angstrom": 1.854}}, "largest_force_left_ev_angstrom": 0.025, "structure_from_learned_potential": {"lattice_angstrom": [[12.315, 0.0, 0.0], [0.0, 12.315, 0.0], [0.0, 0.0, 12.315]], "sites_fractional": [["Ba", 0.3765, 0.3424, 0.5873], ["O", 0.0091, 0.884, 0.2572], ["O", 0.9447, 0.045, 0.1094], ["O", 0.1847, 0.8056, 0.8171], ["O", 0.4097, 0.4651, 0.7503], ["Ba", 0.1768, 0.8324, 0.3886], ["Ba", 0.5761, 0.5916, 0.6941], ["O", 0.3188, 0.841, 0.2291], ["O", 0.4936, 0.2587, 0.311], ["O", 0.8714, 0.5541, 0.4221], ["O", 0.5494, 0.0298, 0.2994], ["Ga", 0.9683, 0.3424, 0.8782], ["Ga", 0.5682, 0.036, 0.8372], ["O", 0.0272, 0.1067, 0.7089], ["O", 0.6828, 0.6338, 0.5183], ["O", 0.1515, 0.2354, 0.5046], ["Ga", 0.5453, 0.7002, 0.2243], ["Ga", 0.3129, 0.1275, 0.8413], ["O", 0.0509, 0.6001, 0.7363], ["Ba", 0.8291, 0.8905, 0.9545], ["O", 0.4528, 0.4746, 0.4158], ["O", 0.7996, 0.2171, 0.0526], ["Ba", 0.2331, 0.3699, 0.9745], ["Ga", 0.4907, 0.8944, 0.0418], ["Ga", 0.345, 0.0268, 0.5152], ["Ga", 0.0913, 0.3701, 0.4928], ["O", 0.2725, 0.642, 0.4157], ["O", 0.0904, 0.3688, 0.8044], ["O", 0.9168, 0.4713, 0.9431], ["O", 0.3735, 0.2189, 0.942], ["O", 0.8239, 0.3183, 0.833], ["Ga", 0.0933, 0.3863, 0.2092], ["Ga", 0.9693, 0.7609, 0.1796], ["O", 0.0655, 0.6527, 0.4977], ["O", 0.9832, 0.4024, 0.5899], ["O", 0.1471, 0.8825, 0.0633], ["Ga", 0.5593, 0.5102, 0.0556], ["Ba", 0.2523, 0.6678, 0.101], ["Ga", 0.01, 0.5803, 0.3768], ["Ga", 0.7526, 0.6649, 0.1519], ["O", 0.0901, 0.4894, 0.1001], ["O", 0.4735, 0.679, 0.8417], ["O", 0.5911, 0.2807, 0.6494], ["Ga", 0.5393, 0.4024, 0.3175], ["Ba", 0.8924, 0.6803, 0.6226], ["O", 0.2624, 0.1977, 0.717], ["O", 0.6843, 0.6606, 0.2869], ["Ba", 0.7831, 0.3684, 0.5798], ["Ga", 0.2844, 0.9363, 0.1153], ["Ga", 0.0663, 0.9783, 0.1578], ["Ga", 0.6568, 0.1545, 0.6113], ["O", 0.0709, 0.4363, 0.3573], ["Ga", 0.7741, 0.1936, 0.9071], ["O", 0.6632, 0.4501, 0.9586], ["O", 0.7729, 0.5333, 0.7413], ["Ga", 0.1551, 0.1424, 0.6293], ["Ga", 0.1432, 0.9018, 0.9146], ["Ba", 0.3857, 0.8348, 0.7571], ["O", 0.6652, 0.1359, 0.4634], ["Ga", 0.9449, 0.1897, 0.0856], ["O", 0.9813, 0.286, 0.1916], ["O", 0.3557, 0.8506, 0.9991], ["O", 0.5808, 0.8019, 0.6327], ["O", 0.4277, 0.4876, 0.9905], ["O", 0.0468, 0.6635, 0.2618], ["O", 0.6798, 0.4243, 0.3769], ["O", 0.2641, 0.6745, 0.6586], ["O", 0.6264, 0.0274, 0.6935], ["O", 0.6307, 0.1558, 0.9025], ["O", 0.1946, 0.0397, 0.1967], ["O", 0.5962, 0.9307, 0.9426], ["O", 0.4195, 0.0105, 0.1267], ["O", 0.5469, 0.8436, 0.1793], ["O", 0.8201, 0.7973, 0.1567], ["Ga", 0.5362, 0.1426, 0.396], ["Ga", 0.443, 0.9228, 0.2754], ["O", 0.2417, 0.5837, 0.8936], ["Ga", 0.0761, 0.4616, 0.6922], ["Ga", 0.972, 0.5638, 0.0518], ["Ga", 0.178, 0.663, 0.7832], ["O", 0.8593, 0.0855, 0.8518], ["O", 0.1876, 0.4605, 0.5788], ["Ga", 0.7269, 0.5657, 0.3947], ["Ga", 0.7805, 0.4679, 0.8714], ["O", 0.5722, 0.4114, 0.1694], ["O", 0.0055, 0.9472, 0.889], ["O", 0.2105, 0.0149, 0.5661], ["O", 0.8506, 0.5571, 0.1422], ["O", 0.2258, 0.3301, 0.1871], ["O", 0.019, 0.2181, 0.9524], ["O", 0.8069, 0.1622, 0.6273], ["Ba", 0.2627, 0.1908, 0.3142], ["Ga", 0.3881, 0.5629, 0.8626], ["O", 0.1888, 0.0511, 0.8893], ["O", 0.9942, 0.71, 0.0379], ["Ga", 0.4054, 0.6074, 0.3691], ["O", 0.8295, 0.9136, 0.684], ["Ba", 0.785, 0.3738, 0.1946], ["O", 0.3737, 0.9277, 0.4155], ["Ga", 0.8764, 0.0583, 0.7021], ["Ba", 0.5263, 0.327, 0.8424], ["Ga", 0.2037, 0.6089, 0.5424], ["Ba", 0.7514, 0.9622, 0.3035], ["O", 0.6166, 0.6475, 0.0878], ["O", 0.4257, 0.0383, 0.8004], ["O", 0.7072, 0.8729, 0.477], ["O", 0.5029, 0.7303, 0.3838], ["Ba", 0.5127, 0.1912, 0.1016], ["Ga", 0.0373, 0.0909, 0.8624], ["O", 0.4275, 0.6105, 0.2199], ["Ga", 0.6908, 0.9072, 0.6255], ["Ga", 0.6063, 0.7599, 0.4865], ["O", 0.4196, 0.1484, 0.4942]]}, "structure_after_r2scan": {"lattice_angstrom": [[12.242, -0.406, 0.136], [-0.406, 12.757, 0.09], [0.136, 0.09, 11.763]], "sites_fractional": [["Ba", 0.3681, 0.353, 0.5714], ["O", 0.0004, 0.8703, 0.2667], ["O", 0.9531, 0.0474, 0.1441], ["O", 0.1899, 0.8063, 0.8283], ["O", 0.4119, 0.4632, 0.7392], ["Ba", 0.1612, 0.8364, 0.4137], ["Ba", 0.5828, 0.5862, 0.6776], ["O", 0.3296, 0.8617, 0.2849], ["O", 0.469, 0.2835, 0.3405], ["O", 0.8781, 0.5682, 0.412], ["O", 0.4747, 0.0445, 0.327], ["Ga", 0.9652, 0.3211, 0.8803], ["Ga", 0.5429, 0.0447, 0.8104], ["O", 0.0178, 0.1148, 0.7194], ["O", 0.697, 0.6564, 0.5004], ["O", 0.136, 0.2528, 0.51], ["Ga", 0.5759, 0.7147, 0.1714], ["Ga", 0.2932, 0.123, 0.845], ["O", 0.0495, 0.5966, 0.7535], ["Ba", 0.7817, 0.874, 0.9088], ["O", 0.465, 0.5135, 0.4189], ["O", 0.7835, 0.189, 0.067], ["Ba", 0.2349, 0.359, 0.9807], ["Ga", 0.4955, 0.8968, 0.0279], ["Ga", 0.3492, 0.0419, 0.5964], ["Ga", 0.0851, 0.3829, 0.4988], ["O", 0.2845, 0.656, 0.4096], ["O", 0.0918, 0.3636, 0.8098], ["O", 0.9151, 0.4449, 0.9472], ["O", 0.3658, 0.2066, 0.9447], ["O", 0.8193, 0.2979, 0.8351], ["Ga", 0.086, 0.3684, 0.219], ["Ga", 0.0078, 0.7601, 0.1401], ["O", 0.0757, 0.6492, 0.4945], ["O", 0.9783, 0.4197, 0.6003], ["O", 0.1188, 0.8642, 0.0761], ["Ga", 0.5649, 0.5009, 0.0445], ["Ba", 0.253, 0.6552, 0.1087], ["Ga", 0.0207, 0.5857, 0.3619], ["Ga", 0.7815, 0.6569, 0.126], ["O", 0.0963, 0.4675, 0.1032], ["O", 0.486, 0.6676, 0.8349], ["O", 0.6027, 0.2885, 0.6451], ["Ga", 0.533, 0.4207, 0.3249], ["Ba", 0.9002, 0.6558, 0.6206], ["O", 0.2516, 0.2071, 0.7265], ["O", 0.703, 0.6861, 0.2633], ["Ba", 0.7846, 0.3718, 0.5504], ["Ga", 0.3154, 0.9338, 0.1485], ["Ga", 0.0704, 0.9715, 0.1715], ["Ga", 0.6588, 0.168, 0.5961], ["O", 0.0676, 0.444, 0.3572], ["Ga", 0.7569, 0.1773, 0.914], ["O", 0.6659, 0.4225, 0.9628], ["O", 0.7703, 0.5153, 0.7355], ["Ga", 0.1435, 0.1566, 0.6324], ["Ga", 0.1226, 0.8918, 0.9201], ["Ba", 0.4019, 0.8199, 0.7449], ["O", 0.6589, 0.1741, 0.4401], ["Ga", 0.9315, 0.1804, 0.1034], ["O", 0.9576, 0.2849, 0.2042], ["O", 0.3559, 0.8303, 0.0413], ["O", 0.606, 0.8033, 0.6381], ["O", 0.4305, 0.4781, 0.9838], ["O", 0.0717, 0.6721, 0.247], ["O", 0.68, 0.4492, 0.3673], ["O", 0.264, 0.675, 0.6664], ["O", 0.6125, 0.0389, 0.6668], ["O", 0.6092, 0.1493, 0.8963], ["O", 0.2087, 0.0225, 0.2016], ["O", 0.5618, 0.922, 0.8863], ["O", 0.4369, 0.0139, 0.0891], ["O", 0.6066, 0.8473, 0.1168], ["O", 0.8588, 0.7812, 0.0991], ["Ga", 0.5157, 0.161, 0.4108], ["Ga", 0.4351, 0.9104, 0.3831], ["O", 0.2467, 0.5778, 0.8971], ["Ga", 0.0796, 0.4672, 0.7064], ["Ga", 0.9872, 0.5412, 0.0456], ["Ga", 0.1759, 0.6661, 0.801], ["O", 0.8412, 0.0763, 0.8574], ["O", 0.1898, 0.4685, 0.5826], ["Ga", 0.737, 0.5857, 0.3739], ["Ga", 0.7834, 0.4417, 0.8648], ["O", 0.5593, 0.4155, 0.171], ["O", 0.9842, 0.9342, 0.8966], ["O", 0.2018, 0.043, 0.5623], ["O", 0.8649, 0.5482, 0.1452], ["O", 0.2092, 0.3015, 0.2033], ["O", 0.0089, 0.2036, 0.9617], ["O", 0.8089, 0.1711, 0.6133], ["Ba", 0.2544, 0.1677, 0.3438], ["Ga", 0.3897, 0.5565, 0.8553], ["O", 0.1715, 0.04, 0.8984], ["O", 0.0375, 0.6737, 0.0124], ["Ga", 0.4233, 0.6416, 0.3632], ["O", 0.8245, 0.9343, 0.68], ["Ba", 0.7694, 0.3684, 0.178], ["O", 0.3851, 0.9173, 0.5321], ["Ga", 0.8693, 0.0745, 0.6985], ["Ba", 0.5173, 0.3215, 0.8331], ["Ga", 0.2136, 0.6116, 0.5407], ["Ba", 0.7926, 0.9238, 0.256], ["O", 0.6447, 0.6314, 0.0571], ["O", 0.3958, 0.044, 0.759], ["O", 0.7067, 0.9032, 0.4569], ["O", 0.5066, 0.7746, 0.3915], ["Ba", 0.4934, 0.1941, 0.1153], ["Ga", 0.0203, 0.076, 0.876], ["O", 0.4509, 0.6406, 0.2087], ["Ga", 0.692, 0.9275, 0.6127], ["Ga", 0.6267, 0.7769, 0.4821], ["O", 0.4131, 0.1589, 0.5287]]}, "run_times": ["r²SCAN and HSE06 on the channel's crystal in our DFT code (8 atoms): 26 s on 16 vCPUs (Intel Xeon).", "melt, quench and vibrations of the glass with PET-MAD, 6 runs (113 atoms): 2,467 to 2,678 s each on 4 vCPUs (AMD EPYC).", "r²SCAN relaxation of the glass in our DFT code, 6 runs (113 atoms): 236 to 598 s each on 16 vCPUs (AMD EPYC, Intel Xeon).", "levels of the glass in our DFT code, once with HSE06 and twice with dielectric-dependent PBE0, 6 runs (113 atoms): 511 to 1,018 s each on 16 vCPUs (AMD EPYC, Intel Xeon).", "melt and quench of the insulator on the channel with PET-MAD, 10 runs (231 atoms): 974 to 4,898 s each on 16 vCPUs (AMD EPYC, Intel Xeon).", "r²SCAN relaxation of the stack in our DFT code, 10 runs (231 atoms): 194 to 571 s each on 16 vCPUs (AMD EPYC, Intel Xeon)."]}